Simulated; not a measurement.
{"formula": "Ba6PdP2N", "space_group": "P2_1/c", "property": "relaxed structure and formation energy", "method": {"name": "r²SCAN+rVV10", "program": "dft"}, "notes": ["A learned potential took the relaxation's first steps, and DFT finished it. No distortion of lower symmetry was looked for, except any that an order of spins or orbitals brings, so the crystal may be unstable against one.", "The hull is built from a list of measured and predicted phases of these elements, in the same method. Most of those were relaxed by a learned potential and then loosely by DFT, which in a few left the potential's cell as it was.", "In our tests the cohesive energies of 22 transition metals missed by 0.4 eV per atom on average, and a compound carries its elements' errors in proportion.", "A label such as Ba1 counts that element's sites, in the structure's order.", "Our list of phases has no other structure of this formula, so none was compared."], "caution": "Some of these results are doubtful; see the notes after them.", "values": {"formation_energy_eV_per_atom": -0.868, "energy_above_hull_meV_per_atom": 65, "cohesive_energy_eV_per_atom": 3.84, "band_gap_eV": 0.0, "states_at_fermi_level_per_eV_per_atom": 0.09, "unenhanced_sommerfeld_coefficient_mJ_per_K2_per_mol_of_atoms": 0.21, "density_g_per_cm3": 5.01, "volume_Å3_per_atom": 33.36, "magnetic_order": "ferromagnetic", "kind_of_order_is_decided_in_this_method": false, "net_moment_μB_per_formula_unit": 1.0, "dimensions_of_bonding": 3, "is_polar": false, "nearest_neighbours_Å": {"Ba–N": 2.71, "Ba–Pd": 3.11, "Ba–P": 3.2}, "neighbours": {"Ba1": "1 N at 2.74 Å, 1 Pd at 3.19 Å, 3 P (1 at 3.20, 1 at 3.38 and 1 at 3.86 Å) and 5 Ba at 3.82 to 4.01 Å", "Ba2": "1 N at 2.86 Å, 1 Pd at 3.11 Å, 3 P (1 at 3.26, 1 at 3.41 and 1 at 3.87 Å) and 1 Ba at 3.79 Å [BaNP₃, with angles of 78 to 152°]", "Ba3": "1 N at 2.71 Å, 1 Pd at 3.11 Å and 2 P at 3.21 and 3.28 Å [BaNP₂, with angles of 94, 109 and 136°]", "Pd": "6 Ba (4 at 3.11 and 2 at 3.19 Å) [octahedron, angles 85 to 95°]", "P": "8 Ba (6 at 3.20 to 3.41 and 2 at 3.86 to 3.87 Å)", "N": "6 Ba (2 at 2.71, 2 at 2.74 and 2 at 2.86 Å) [NBa₆ octahedron, angles 86 to 94°]"}, "lowest_mixture_of_other_formulas": [{"formula": "Ba4PdP2", "space_group": "I-42d", "share_of_atoms": 0.7, "formation_energy_eV_per_atom": -1.06, "structure_is_from": "Alexandria"}, {"formula": "Ba2N", "space_group": "R-3m", "share_of_atoms": 0.3, "formation_energy_eV_per_atom": -0.637, "structure_is_from": "the Materials Project"}], "energy_above_that_mixture_meV_per_atom": 65}, "structure": {"cell": {"a": 7.5, "b": 8.294, "c": 13.008, "beta": 124.45}, "sites": [["Ba", "4e", 0.1377, 0.1705, 0.4359], ["Ba", "4e", 0.2684, 0.702, 0.4322], ["Ba", "4e", 0.4063, 0.0559, 0.2691], ["Pd", "2a", 0, 0, 0], ["P", "4e", 0.2075, 0.0933, 0.7492], ["N", "2d", 0.5, 0, 0.5]], "relaxed_in": "r²SCAN+rVV10", "before_relaxation": {"source": "a calculated one from the Alexandria database", "space_group": "P2_1/c", "cell": {"a": 7.591, "b": 8.342, "c": 13.428, "beta": 124.42}, "sites": [["Ba", "4e", 0.1347, 0.1708, 0.4303], ["Ba", "4e", 0.2648, 0.7018, 0.4301], ["Ba", "4e", 0.4101, 0.055, 0.269], ["Pd", "2a", 0, 0, 0], ["P", "4e", 0.2076, 0.0942, 0.7507], ["N", "2d", 0.5, 0, 0.5]]}}, "notes_on_the_results": {"notes": ["The states at the Fermi level are averaged over about 0.1 eV. Its bands overlap so little that this average may be what gives it most of them, so they and the Sommerfeld coefficient are only rough.", "Through its 3 P and 1 N, Ba1 shares edges with 6 Ba, and corners with 14 Ba (Ba–P/N–Ba 73 to 180°). Through its 3 P and 1 N, Ba2 shares edges with 5 Ba, and corners with 16 Ba (Ba–N/P–Ba 74 to 180°). Through its 2 P and 1 N, Ba3 shares edges with 3 Ba, and corners with 13 Ba (Ba–N/P–Ba 73 to 180°). That count leaves out Pd.", "The formation energy is relative to bcc Ba, fcc Pd (ferromagnetic in r²SCAN+rVV10, unlike the real metal; the moments lower that metal by about 10 meV per Pd atom), black P (measured enthalpies usually start from red P or else from white P, which lies higher) and N₂ molecules.", "The magnetic order is undecided, since a rougher run with opposed spins, which are slight within the atomic spheres, ended near or below parallel spins and wasn't followed up. DFT often gives a metal weak moments that the real one lacks, so this one's may not be real.", "It has no gap, as the valence and conduction bands overlap, by at least 0.03 eV.", "Its bands, in r²SCAN+rVV10, touch or overlap only slightly, and that functional can close a real gap."], "on_the_method": {"known_error": "On compounds with a large volume per atom in our tests, it missed measured formation enthalpies by 0.06 eV per atom and volumes by 1.7% on average. Its competing phases and elements may have used any of our builds. Put on one zero, their energies agreed within 0.13 meV per atom in nine of ten, but about one magnetic run in fifty ended in another state."}}, "run_times": {"relaxation_and_ground_state": ["The learned potential PET-MAD, first guess at the structure, which DFT may not use (20 atoms): 18 s on 4 vCPUs (AMD EPYC).", "r²SCAN+rVV10 single point, 13 runs (20 atoms): from 8 s (72 k-points, light settings) to 84 s (140 k-points, spin-polarised) on 16 vCPUs, summing to 6.2 min.", "r²SCAN+rVV10 relaxation, 2 runs (20 atoms): 17 s (60 k-points, 4 steps) and 33 s (36 k-points, spin-polarised, 6 steps) on 16 vCPUs (AMD EPYC).", "r²SCAN+rVV10 single point with band energies, 5 runs (20 atoms, 140 k-points, spin-polarised): from 51 s (bands at 41 k-points) to 1.7 min (bands at 3 k-points) on 16 vCPUs, summing to 5.8 min.", "Together these used 3.4 vCPU-hours."]}}